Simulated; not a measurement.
{"material": "amorphous SiO₂/largely crystalline HfO₂ with an oxide layer of 75% Ti and 25% Sr", "family": "dipole layers between amorphous silica and largely crystalline hafnia", "design": {"dopant": "Ti", "codopant": "Sr", "share": 25}, "added_cations_1e14_per_cm2": {"Sr": 1.81, "Ti": 5.44}, "method": "Learned potentials made this structure. NEP89 quenched the two films, and PET-MAD relaxed them, and then, with every mass set to 25 u, melted the middle of the stack at 5000 K, held it at 3200 K for 4.5 ps, cooled it to 1400 K in 9 ps and then to 100 K, and relaxed it. r²SCAN at 500 eV (PAW, Γ point, dipole correction) then relaxed it for up to 12 steps, towards 0.12 eV/Å. Atoms tagged 0 stayed where the potentials put them, and those tagged 2 moved as one body. The undoped stacks' and crystalline oxides' values were calculated beforehand in the DFT code, with the same PAW files. A threshold shift is the vacuum step of a blank, which is the same stack with a layer of HfO₂, less this stack's.", "check_against_measurements": "This method missed its check: for six elements, differences between mean shifts were 0.32 V off, where 0.25 was allowed and predicting no change gives 0.44. That supports a large change's direction, and not its size. The other quantities are unchecked. Measured with Sr alone, in other stacks: the most negative of five caps of unknown dose (Kirsch et al., Applied Physics Letters, 2008), whose shifts were 0.25 to 0.6 V in size (Sivasubramani et al., VLSI Symposium 2007). Measured with Ti alone, in other stacks: about +0.25 V for 1 nm of its oxide (Maeng et al., Applied Physics Letters 96, 082905, 2010).", "limits": "There is no silicon channel, gate metal or fixed charge, and the layer was put at the interface by hand. The potentials have no explicit long-range electrostatics. PET-MAD's energies favour large dipoles more than r²SCAN's do, so it probably exaggerates differences between layers. The slab's free faces can set its gap. The melt's height is fixed by an assumed volume for each oxide, which the added thickness mostly repeats.", "note": "This is one small glass. Its step scatters from glass to glass by 0.6 to 1.2 V, depending on the layer, so only the mean of many is a prediction. A state's shares are as the DFT code divides it among the atoms, and another division would give other shares.", "zero_of_the_shifts": "The blank only adds HfO₂ to HfO₂, which should shift nothing, yet its vacuum step lies 0.26 ± 0.05 V from that of the stack with no layer, for an unknown cause. So the zero of these shifts is unsure by about that much, and those from the blank were mostly more negative than the measured ones.", "threshold_shift_of_all_cells_V": {"mean": -0.443, "standard_error": 0.079, "cells": 128, "mean_from_the_stack_with_no_layer": -0.178}, "r2SCAN": {"vacuum_step_hafnia_less_silica_eV": -0.815, "slab_gap_eV": 3.508, "highest_filled_state_shares": {"Si": 0.0, "O": 0.95, "Hf": 0.05, "Sr": 0.0, "Ti": 0.0}, "lowest_empty_state_shares": {"Si": 0.0, "O": 0.23, "Hf": 0.06, "Sr": 0.0, "Ti": 0.71}, "threshold_shift_V": -1.026, "largest_force_left_eV_per_angstrom": 0.115, "dopants": {"Sr": {"effective_coordination_number": 5.95, "oxygen_bond_angstrom": 2.608, "share_of_its_oxygens_on_Si": 0.38, "share_of_its_oxygens_on_Hf": 0.62}, "Ti": {"effective_coordination_number": 4.27, "oxygen_bond_angstrom": 1.858, "share_of_its_oxygens_on_Si": 0.42, "share_of_its_oxygens_on_Hf": 0.46}}, "Si_O_Si_bridges": 42, "oxygens_on_one_Si": 12, "O_O_bonds": 0}, "structure_from_the_learned_potentials": {"cell_angstrom": [10.5, 10.5, 29.0], "elements": "Si O O O O Si Si O O O Si O Si O O Si Si O Si Si O O O O O O O Si O O Si O O O O O O O Si O Si Si O O Si O Si O O O O Si O O O O Si O O O Si O O Si O O Si O O Si Si Si O O O O Hf O O Hf Hf O O O O O Hf O O O O O Hf O O O Hf O O O O O O Hf O O Hf Hf Hf O O O O O Hf O O Hf Hf Hf O O Hf O O Hf O O O O Hf Hf O O Hf O Hf O Hf Hf O Hf Hf O O O Sr O Ti O Ti O Ti O O O O O Ti O Ti O O Ti O Sr", "tags": "1111101001001000110101010100110100111100100110101001001000011110010110111121112112111211121211222122111121221212211111122222212121221122221222221111111111111111111111", "positions_angstrom": [[0.315, 3.617, 14.336], [6.925, 8.098, 12.213], [3.293, 2.268, 10.04], [0.29, 0.177, 12.014], [7.464, 5.094, 12.63], [1.683, 9.349, 5.937], [9.118, 7.034, 9.612], [3.358, 4.165, 8.533], [4.925, 0.256, 5.695], [8.744, 8.464, 10.369], [9.61, 0.079, 6.122], [5.833, 0.377, 8.162], [5.883, 2.988, 14.525], [0.012, 7.313, 8.814], [5.95, 8.423, 5.366], [5.747, 9.278, 8.432], [7.965, 2.38, 10.044], [5.161, 4.452, 14.267], [7.364, 8.308, 6.21], [6.85, 0.891, 12.362], [2.105, 6.207, 7.781], [10.244, 4.972, 13.625], [8.967, 1.576, 5.944], [10.1, 2.319, 13.528], [4.511, 8.769, 7.486], [5.636, 8.831, 9.96], [7.072, 8.589, 7.793], [4.584, 9.181, 5.892], [9.327, 2.16, 10.9], [2.877, 0.358, 11.977], [1.116, 0.447, 8.242], [6.96, 2.138, 13.468], [8.209, 4.13, 6.634], [3.106, 8.949, 5.214], [8.937, 5.983, 10.88], [0.732, 8.212, 15.806], [6.885, 1.417, 10.81], [5.527, 0.065, 12.763], [8.014, 2.541, 6.866], [8.266, 6.064, 8.534], [8.39, 8.776, 11.981], [0.682, 6.831, 7.409], [0.907, 7.991, 6.331], [1.876, 8.464, 11.488], [5.773, 7.729, 11.146], [1.533, 2.036, 8.228], [10.443, 1.776, 12.013], [8.243, 2.182, 8.438], [1.807, 4.654, 10.25], [2.145, 10.183, 7.249], [6.48, 2.259, 6.458], [1.644, 10.07, 11.295], [10.131, 0.107, 7.679], [10.202, 5.732, 6.753], [8.148, 10.344, 12.455], [7.892, 6.78, 6.04], [8.597, 5.654, 6.984], [3.987, 2.076, 7.268], [8.492, 9.428, 5.802], [6.228, 6.262, 10.563], [2.508, 3.351, 11.012], [3.287, 6.684, 10.029], [7.37, 3.881, 10.205], [5.31, 1.259, 6.899], [0.48, 10.253, 5.243], [1.251, 2.6, 11.65], [3.064, 2.584, 8.466], [1.384, 10.357, 9.718], [4.423, 7.776, 12.014], [2.675, 5.5, 9.1], [2.954, 7.238, 11.555], [7.426, 5.25, 11.022], [3.152, 5.968, 15.288], [5.199, 2.738, 18.035], [1.965, 9.199, 21.972], [10.314, 3.384, 15.846], [7.21, 9.189, 18.311], [7.152, 2.561, 19.619], [8.963, 9.199, 21.97], [3.819, 9.224, 18.398], [1.956, 6.759, 19.732], [3.715, 8.872, 23.785], [5.5, 7.948, 18.022], [1.925, 3.685, 14.255], [8.818, 2.57, 17.769], [1.96, 1.226, 21.77], [10.462, 3.96, 17.818], [0.341, 0.087, 20.106], [3.751, 5.282, 20.145], [5.464, 3.947, 21.97], [0.089, 7.846, 20.346], [8.965, 3.95, 21.974], [5.535, 6.611, 19.614], [7.291, 7.771, 19.763], [3.714, 1.18, 23.725], [0.213, 6.432, 23.735], [3.716, 10.311, 22.254], [0.126, 2.542, 19.512], [7.214, 6.43, 23.73], [1.965, 3.95, 21.969], [3.759, 7.807, 19.864], [7.174, 0.069, 20.109], [3.692, 0.058, 20.068], [5.408, 1.376, 19.624], [0.217, 3.621, 23.784], [8.635, 5.138, 18.001], [5.464, 7.726, 23.36], [0.213, 10.313, 22.255], [7.037, 3.719, 17.909], [7.213, 3.621, 23.786], [9.03, 10.324, 18.313], [0.213, 8.874, 23.784], [8.962, 1.227, 21.774], [1.962, 3.217, 18.0], [3.722, 4.069, 18.504], [3.613, 2.589, 19.927], [2.37, 0.268, 17.808], [8.898, 1.42, 19.572], [8.897, 6.376, 19.681], [8.963, 7.727, 23.361], [8.965, 6.478, 21.776], [3.715, 6.43, 23.732], [5.463, 2.475, 23.36], [5.462, 1.226, 21.774], [0.214, 1.18, 23.727], [1.951, 1.525, 19.462], [7.212, 8.872, 23.785], [5.528, 5.271, 17.981], [5.462, 6.474, 21.777], [2.654, 5.893, 17.996], [8.964, 2.475, 23.36], [1.963, 7.728, 23.364], [0.27, 5.335, 19.811], [7.167, 5.283, 20.151], [0.214, 5.065, 22.261], [5.465, 9.197, 21.968], [3.715, 5.064, 22.259], [7.215, 1.179, 23.731], [9.448, 7.361, 16.262], [7.215, 5.062, 22.259], [1.963, 6.478, 21.78], [1.964, 2.475, 23.356], [7.215, 10.313, 22.257], [3.714, 3.621, 23.784], [4.59, 1.986, 14.461], [2.577, 6.14, 12.664], [5.588, 6.807, 15.81], [3.583, 3.759, 12.132], [8.87, 6.086, 13.311], [6.806, 3.132, 15.876], [3.295, 4.753, 13.692], [9.358, 7.892, 12.932], [2.101, 6.825, 16.442], [0.425, 0.365, 15.813], [7.754, 8.604, 16.425], [5.53, 10.452, 18.132], [0.368, 5.874, 16.776], [1.62, 8.382, 18.46], [1.783, 9.916, 16.088], [2.996, 10.198, 14.698], [3.906, 0.589, 13.479], [8.273, 6.32, 14.988], [3.272, 8.339, 16.597], [0.034, 9.061, 19.064], [9.33, 7.779, 18.223], [8.8, 1.343, 15.598]]}, "structure_after_r2SCAN": {"cell_angstrom": [10.5, 10.5, 29.0], "elements": "Si O O O O Si Si O O O Si O Si O O Si Si O Si Si O O O O O O O Si O O Si O O O O O O O Si O Si Si O O Si O Si O O O O Si O O O O Si O O O Si O O Si O O Si O O Si Si Si O O O O Hf O O Hf Hf O O O O O Hf O O O O O Hf O O O Hf O O O O O O Hf O O Hf Hf Hf O O O O O Hf O O Hf Hf Hf O O Hf O O Hf O O O O Hf Hf O O Hf O Hf O Hf Hf O Hf Hf O O O Sr O Ti O Ti O Ti O O O O O Ti O Ti O O Ti O Sr", "tags": "1111101001001000110101010100110100111100100110101001001000011110010110111121112112111211121211222122111121221212211111122222212121221122221222221111111111111111111111", "positions_angstrom": [[0.277, 3.514, 14.243], [6.909, 8.033, 12.195], [3.303, 2.239, 10.016], [0.266, 0.116, 11.956], [7.394, 4.994, 12.544], [1.683, 9.349, 5.937], [9.118, 7.02, 9.612], [3.358, 4.165, 8.533], [4.925, 0.256, 5.695], [8.751, 8.43, 10.388], [9.61, 0.079, 6.122], [5.833, 0.377, 8.162], [5.854, 2.903, 14.448], [0.012, 7.313, 8.814], [5.95, 8.423, 5.366], [5.747, 9.278, 8.432], [7.927, 2.349, 10.021], [5.122, 4.357, 14.17], [7.364, 8.308, 6.21], [6.825, 0.825, 12.301], [2.105, 6.207, 7.781], [10.243, 4.871, 13.506], [8.967, 1.576, 5.944], [10.048, 2.248, 13.423], [4.511, 8.769, 7.486], [5.628, 8.83, 9.96], [7.072, 8.589, 7.793], [4.584, 9.181, 5.892], [9.296, 2.115, 10.845], [2.865, 0.329, 11.9], [1.116, 0.447, 8.242], [6.926, 2.08, 13.378], [8.209, 4.13, 6.634], [3.106, 8.949, 5.214], [8.892, 5.948, 10.863], [0.648, 8.119, 15.631], [6.857, 1.359, 10.755], [5.521, -0.028, 12.684], [8.014, 2.541, 6.866], [8.266, 6.064, 8.534], [8.376, 8.715, 12.001], [0.682, 6.831, 7.409], [0.907, 7.991, 6.331], [1.858, 8.419, 11.47], [5.748, 7.704, 11.126], [1.533, 2.036, 8.228], [10.421, 1.713, 11.931], [8.243, 2.182, 8.438], [1.776, 4.633, 10.211], [2.145, 10.183, 7.249], [6.48, 2.259, 6.458], [1.632, 10.021, 11.261], [10.131, 0.107, 7.679], [10.202, 5.732, 6.753], [8.129, 10.291, 12.433], [7.892, 6.78, 6.04], [8.597, 5.654, 6.984], [3.987, 2.076, 7.268], [8.492, 9.428, 5.802], [6.188, 6.248, 10.499], [2.48, 3.319, 10.963], [3.291, 6.671, 10.023], [7.315, 3.847, 10.135], [5.31, 1.259, 6.899], [0.48, 10.253, 5.243], [1.222, 2.538, 11.552], [3.064, 2.584, 8.466], [1.38, 10.312, 9.689], [4.408, 7.72, 12.012], [2.675, 5.5, 9.1], [2.932, 7.194, 11.555], [7.364, 5.213, 10.952], [3.089, 5.813, 15.158], [5.156, 2.435, 17.855], [1.862, 8.791, 21.725], [10.247, 3.246, 15.728], [7.126, 8.871, 18.112], [7.07, 2.187, 19.478], [8.86, 8.791, 21.723], [3.738, 8.909, 18.18], [1.875, 6.403, 19.505], [3.612, 8.465, 23.537], [5.417, 7.649, 17.814], [1.889, 3.529, 14.159], [8.746, 2.315, 17.641], [1.858, 0.818, 21.523], [10.382, 3.681, 17.719], [0.242, -0.281, 19.876], [3.633, 4.927, 19.903], [5.361, 3.539, 21.723], [-0.018, 7.48, 20.092], [8.862, 3.543, 21.727], [5.411, 6.281, 19.38], [7.179, 7.406, 19.549], [3.611, 0.772, 23.478], [0.11, 6.024, 23.488], [3.613, 9.904, 22.007], [0.045, 2.205, 19.362], [7.111, 6.023, 23.483], [1.862, 3.543, 21.722], [3.661, 7.463, 19.629], [7.098, -0.32, 19.86], [3.584, -0.29, 19.836], [5.318, 1.045, 19.398], [0.114, 3.213, 23.536], [8.58, 4.867, 17.801], [5.361, 7.318, 23.113], [0.11, 9.906, 22.008], [6.972, 3.49, 17.877], [7.11, 3.213, 23.538], [8.968, 10.031, 18.054], [0.11, 8.466, 23.536], [8.859, 0.819, 21.526], [1.861, 2.877, 17.806], [3.627, 3.726, 18.262], [3.535, 2.246, 19.698], [2.229, -0.044, 17.616], [8.824, 1.072, 19.36], [8.793, 6.082, 19.438], [8.86, 7.319, 23.114], [8.862, 6.07, 21.529], [3.612, 6.023, 23.485], [5.36, 2.067, 23.113], [5.359, 0.818, 21.527], [0.111, 0.773, 23.48], [1.858, 1.197, 19.272], [7.109, 8.464, 23.538], [5.398, 4.979, 17.764], [5.359, 6.066, 21.53], [2.539, 5.56, 17.76], [8.861, 2.068, 23.112], [1.86, 7.32, 23.117], [0.181, 4.978, 19.546], [7.06, 4.877, 19.855], [0.112, 4.658, 22.014], [5.362, 8.789, 21.721], [3.612, 4.656, 22.012], [7.112, 0.772, 23.484], [9.368, 7.237, 16.009], [7.112, 4.655, 22.011], [1.86, 6.07, 21.532], [1.861, 2.068, 23.109], [7.112, 9.906, 22.01], [3.611, 3.214, 23.537], [4.568, 1.891, 14.433], [2.521, 6.071, 12.61], [5.565, 6.581, 15.59], [3.573, 3.722, 12.055], [8.842, 5.953, 13.185], [6.778, 3.026, 15.781], [3.241, 4.656, 13.637], [9.316, 7.821, 12.97], [1.982, 6.648, 16.3], [0.434, 0.294, 15.487], [7.641, 8.395, 16.184], [5.433, 10.143, 17.904], [0.259, 5.767, 16.556], [1.537, 8.0, 18.228], [1.718, 9.768, 15.848], [3.04, 10.03, 14.548], [3.907, 0.515, 13.397], [8.204, 6.097, 14.84], [3.181, 8.145, 16.374], [-0.046, 8.723, 18.818], [9.171, 7.521, 17.995], [8.749, 1.221, 15.423]]}, "run_times": ["melt and quench of 2 cells with the learned potential PET-MAD, 64 runs (166 atoms): 2,059 to 6,243 s each on 4 vCPUs (AMD EPYC, Intel Xeon).", "r²SCAN relaxation, 128 runs (166 atoms): 95 to 902 s each on 16 vCPUs (AMD EPYC, Intel Xeon).", "HSE06 single point, 4 runs (166 atoms): 474 to 616 s each on 16 vCPUs (AMD EPYC)."]}